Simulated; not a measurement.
{"formula": "BiPdSe", "space_group": "P2_13", "property": "orbital make-up of the electronic states", "method": {"name": "r²SCAN, with Löwdin's projections of the states", "program": "our DFT code", "known_error": "In our tests on 61 crystals, our DFT code and VASP agreed within 0.05 eV on a centre and 1 point on a share nine times in ten, but another choice of orbitals often changes a share by 10 to 60% of itself, and typically moves a centre by 0.1 eV, or by 0.3 for an early metal's d and 0.7 for a metal's p."}, "notes": ["Our DFT code projects the states on free atoms' orbitals, made orthogonal by Löwdin's method, and our own script averages over energy, so counts and shares are approximate.", "A shell's centre is the mean energy of the middle 80% of its filled states, over all its element's atoms, and its marks are the means around their 10% and 90% points. Its count includes its share of the bonds, so a formally empty shell has one too.", "Energies are from the Fermi level, and states are counted down to −12 eV, or −17 for Bi 6s, Bi 6p and Se 4p. A shell may have gaps between its marks, so its centre is a mean and needn't be a level. Weight in a distant band can pull a mark far out, and the centre too.", "Densities of states are of both spins, and are converged to about 5%, except beside narrow peaks and in dips. Those at the Fermi level are averaged over about 0.1 eV, so beside a steep edge they take in its tail.", "The rest of the states lies in shells that aren't named, such as most elements' outer s, or in no orbital, as between the atoms. Most metals' empty p shells aren't projected on, so their neighbours' counts and shares take in part of that weight.", "These states are calculated without spin–orbit coupling, which would split Bi 6p and Se 4p."], "values": {"filled_shells": {"Bi 6s": {"electrons_per_atom": 1.8, "centre_eV": -10.97, "lower_mark_eV": -12.6, "upper_mark_eV": -6.0}, "Bi 6p": {"electrons_per_atom": 2.8, "centre_eV": -3.36, "lower_mark_eV": -6.7, "upper_mark_eV": -1.0}, "Pd 4d": {"electrons_per_atom": 9.2, "centre_eV": -3.24, "lower_mark_eV": -4.9, "upper_mark_eV": -1.8}, "Se 4p": {"electrons_per_atom": 4.5, "centre_eV": -3.45, "lower_mark_eV": -5.5, "upper_mark_eV": -0.9}}, "states_at_the_fermi_level_per_eV_per_atom": 0.39, "mean_states_per_eV_per_atom_in_ranges_from_the_fermi_level": {"−1.5 to 0 eV": 0.47, "−0.3 to 0 eV": 0.57, "0 to 0.3 eV": 0.22, "0 to 1.5 eV": 0.32}, "shares_at_the_fermi_level_percent": {"Se 4p": 38, "Pd 4d": 33, "Bi 6p": 18, "Bi 6s": 6, "the rest": 5}, "states_at_the_fermi_level_per_eV_per_atom_of_its_element": {"Bi 6s": 0.066, "Bi 6p": 0.21, "Pd 4d": 0.39, "Se 4p": 0.44}}, "structure": {"cell": {"a": 6.497}, "sites": [["Bi", "4a", 0.3719, 0.3719, 0.3719], ["Pd", "4a", 0.0105, 0.0105, 0.0105], ["Se", "4a", 0.6184, 0.6184, 0.6184]], "relaxed_in": "r²SCAN", "starting_structure": "a calculated one from the Materials Project"}, "ground_state": {"method": "r²SCAN", "program": "our DFT code", "energy_above_hull_meV_per_atom": 0, "magnetic_order": "none"}, "notes_on_the_results": {"notes": ["Within 1.5 eV of the Fermi level the density of states, per eV and atom and averaged over about 0.1 eV, is highest (0.87) at the lower end of that range. Within 1.5 eV of the Fermi level it is lowest (0.17) at −0.75 eV."]}, "run_times": {"this_property": ["Our DFT code, r²SCAN single point with density of states (12 atoms, 6×6×6 k-mesh, 10×10×10 k-mesh for the density of states): 36 s on 16 vCPUs (AMD EPYC)."]}}